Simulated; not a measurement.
{"formula": "CuS", "space_group": "P6_3/mmc", "property": "the optical frequencies, with the atoms that move in each", "method": {"name": "lattice dynamics at Γ, starting from the crystal as relaxed in r²SCAN+rVV10", "program": "our DFT code", "run_in": "r²SCAN+rVV10", "as_run": ["Our DFT code calculated the vibrations at Γ from displacements in r²SCAN+rVV10, for the relaxed crystal."], "in_general": "The harmonic frequencies at the zone centre of the primitive cell are calculated in the ground state's own method and magnetic order, for a metal or an insulator. They leave out the longitudinal shift, anharmonicity and the rest of the zone, so they can't show that a crystal is stable. Against 15 or more crystals' measurements, r²SCAN's and HSE06's highest frequency was typically 2 or 3% off, more if soft. Our DFT code gives the force constants, or VASP the forces on displaced atoms, from which our own scripts take them. The scripts impose the crystal's symmetry and the acoustic sum rule, and find the modes."}, "notes": ["Our DFT code calculated the vibrations at Γ from displacements in r²SCAN+rVV10, for the relaxed crystal."], "caution": "Some of these results are doubtful; see the notes after them.", "structure": {"cell": {"a": 3.756, "c": 16.255}, "sites": [["Cu", "2c", "1/3", "2/3", 0.25], ["Cu", "4f", "1/3", "2/3", 0.607], ["S", "2d", "1/3", "2/3", 0.75], ["S", "4e", 0, 0, 0.0646]], "relaxed_in": "r²SCAN+rVV10", "starting_structure": "a measured one from the Crystallography Open Database"}, "values": {"lowest_optical_vibration_at_Γ_in_cm⁻¹": -18, "highest_vibration_at_Γ_without_the_longitudinal_shift_in_cm⁻¹": 454}, "notes_on_the_results": {"notes": ["Optical vibrations at Γ in cm⁻¹, each with the element that has the largest share of its kinetic energy: 18i (×2, 68% Cu), 12i (×2, 69% Cu), 23 (92% Cu), 25 (99% Cu), 26 (×2, 68% Cu), 64 (×2, 77% Cu), 65 (×2, 77% Cu), 108 (87% Cu), 118 (76% Cu), 151 (100% Cu), 203 (64% S), 217 (76% S), 249 (×2, 68% S), 249 (×2, 68% S), 268 (×2, 77% S), 269 (×2, 77% S), 278 (86% S), 289 (94% S), 366 (×2, 67% S), 367 (×2, 67% S), 452 (100% S), 454 (100% S).", "The lowest frequency is too near zero to tell whether the crystal would distort, since for such a vibration a real one under 39 cm⁻¹ can't be told from an imaginary one.", "By site, the lowest vibration's kinetic energy is 63% Cu1 and 31% S1.", "With an imaginary vibration, no element's frequency in step with its copies is given, nor the root mean square of all."], "on_the_method": {"caveats": ["The lowest frequency is too near zero to tell whether the crystal would distort, since for such a vibration a real one under 39 cm⁻¹ can't be told from an imaginary one."]}}, "run_times": {"this_calculation": ["Our DFT code, r²SCAN+rVV10 finite-difference Γ-point phonons with their ground state (12 atoms, 507 k-points): 3.6 min on 16 vCPUs (Intel Xeon)."]}}